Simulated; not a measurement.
{"formula": "Cs3RbCa2F9", "space_group": "P-3m1", "property": "plasma frequency and Fermi velocity", "method": {"name": "r²SCAN", "program": "The DFT code and BoltzTraP2 26.3.1", "known_error": "In our tests on 28 metals, its plasma frequencies missed the measured ones by 13% in the median and were mostly too high, most of all in the magnets Fe and FeSn, at 1.7 and 2.6 times the measured."}, "notes": ["BoltzTraP2 interpolated the bands from 210 irreducible k-points. The sums over the Fermi surface are at 300 K, without spin–orbit coupling. The plasma frequency is Drude's, unscreened. All electrons are taken to have one mean free path λ, which isn't calculated. Correlations that make electrons heavier are left out.", "These are the figures of the magnetic order that is given, and can change much with that order.", "The remaining notes are on the crystal's structure and ground state.", "r²SCAN can give a metal moments that are too large, or that the real one lacks, and can choose the wrong order."], "caution": "The crystal's structure or ground state is in some doubt; see the notes after the results.", "values": {"plasma_frequency_eV": 0.48, "rms_fermi_velocity_1e5_m_per_s": 0.4, "resistivity_times_mean_free_path_1e-16_ohm_m2": 95.4, "lowest_plasma_frequency_eV": 0.47, "highest_plasma_frequency_eV": 0.51, "resistivity_times_mean_free_path_along_best_axis_1e-16_ohm_m2": 87.5, "resistivity_times_mean_free_path_along_worst_axis_1e-16_ohm_m2": 99.9, "spin_polarisation_of_current_percent": -100}, "structure": {"cell": {"a": 6.618, "c": 8.286}, "sites": [["Cs", "1a", 0, 0, 0], ["Cs", "2d", "1/3", "2/3", 0.349], ["Rb", "1b", 0, 0, 0.5], ["Ca", "2d", "1/3", "2/3", 0.8591], ["F", "3e", 0.5, 0, 0], ["F", "6i", 0.1837, 0.8163, 0.6887]], "relaxed_in": "r²SCAN", "starting_structure": "a calculated one from the Alexandria database"}, "ground_state": {"method": "r²SCAN", "program": "dft", "energy_above_hull_meV_per_atom": 75, "magnetic_order": "ferromagnetic", "kind_of_order_is_decided_in_this_method": false}, "notes_on_the_results": {"notes": ["The plasma frequency is 0.47 eV in the ab plane and 0.51 along c, with a root mean square of 0.48.", "The resistivity times λ is 99.9 × 10⁻¹⁶ Ω m² in the ab plane and 87.5 along c, with a harmonic mean of 95.4.", "The mean plasma frequency is 0.00 eV for the majority spin and 0.48 eV for the minority spin, which add in squares. In these sums the two spins have 0.00 and 1.16 states per eV and atom. With one relaxation time, the current's spin polarisation is 100%, in favour of the minority spin.", "The remaining notes are on the crystal's structure and ground state.", "The magnetic order is undecided, since the lowest states are too close to rank with confidence.", "The ground state's Fermi level lies less than 0.1 eV below a gap of about 7.3 eV, with 1 hole between them for every 15 atoms. The crystal's carriers and moments are those of holes in its anions' p bands. A functional without exact exchange spreads such holes too far, and so can a hybrid on the same symmetric structure. A real crystal would probably trap them, on single anions or in bonds between two, and not be a magnetic metal."]}, "run_times": {"this_property": ["r²SCAN single point with band energies, 5 runs (15 atoms, 288 k-points, spin-polarised): from 28 s (bands at 38 k-points) to 1.7 min (bands at 320 k-points) on 16 vCPUs (Intel Xeon), summing to 4.9 min.", "BoltzTraP2, band interpolation and Boltzmann transport, 3 runs (15 atoms): from 5 s (21 bands, 38 irreducible k-points) to 5 s (20 bands, 210 irreducible k-points) on 4 vCPUs (Intel Xeon), summing to 15 s.", "Together these used 80 vCPU-minutes."]}}